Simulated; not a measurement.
{"series": "The residual resistivity of aluminides with Cu on sites of Al, about 6 for each 100 of all the crystal's sites", "what_changes": "the host", "about": "These values are gathered from the members' own records, and the series may have further members that aren't given here. A pair of members is compared in the methods that have both. The methods disagree on it if two put it in opposite orders, each by more than any stated margin, and it's otherwise too close to tell if one is within that margin. Signs are counted likewise. A percentage is null where the mean size is within the margin. Agreement between methods doesn't show that they're right.", "quantities": [{"quantity": "the residual resistivity, in µΩ·cm", "methods_and_checks": ["The Kubo–Greenwood formula on plane-wave DFT in VASP, with our own extrapolation from an added scattering rate η to none, in three random supercells of about 200 sites, with their atoms at rest after relaxations by a learned potential and then PBEsol. The cells' scatter leaves a value unsure by several per cent or more, in all the methods alike, so close members' order is unsure. We didn't calculate whether a crystal would hold so much disorder. We compared about 680 of our results with about 3 defects for each 100 sites, in PBEsol, with the dilute limit by another method and program, which they needn't match exactly. In hosts with ample carriers, about 530 defects with no spin gave a median of 0.99 times that limit, with four fifths between 0.78 and 1.22 times, and all between 0.3 and 2.5. Another 70 weak scatterers, whose limit is under 5 µΩ·cm, gave 0.8 to 2.3 times, and 34 that were run with spin 0.2 to 1.9. In semimetals and other hosts with few carriers, 46 gave 0.1 to 3.3 times. That leaves out the cases that we call unresolved and ten whose guests lay in another place, and no larger amount was compared. The functionals share these errors, so their spread is no bound on them. This method narrowly passed its lab check on crystals. r²SCAN (or PBEsol, for three with moments) was off by a factor of 1.32 on average, where our limit for passing is 1.35, against the measured residual resistivities of 21 crystals with 2 to 26% of vacancies or solutes. It gave 0.6 to 1.3 times the measured value, but 3.5 times for one nitride whose perfect crystal is unstable. It put in the right order all ten pairs that differ only in amount, and whose measured values differ by over 20%. None had interstitials or exchanged atoms, and none was of NiAl, TiN, Ru, Mo, Rh or Ir."], "members": [{"member": "Al3Sc (L12), with 5.8 for each 100 of all its sites, which is 8% of its Al sites", "r²SCAN": 23.6, "PBEsol": 23.4, "LDA": 23.2}, {"member": "IrAl (CsCl type), with 6.1 for each 100 of all its sites, which is 12% of its Al sites", "note": "In r²SCAN, PBEsol and LDA a higher range of η moves the value by over 20%. Spin–orbit coupling, which these values lack, raised the resistivity of a lone defect of their sort by 20% in our other runs.", "r²SCAN": 42.0, "PBEsol": 41.0, "LDA": 38.4}, {"member": "RhAl (CsCl type), with 6.1 for each 100 of all its sites, which is 12% of its Al sites", "note": "In r²SCAN, PBEsol and LDA a higher range of η moves the value by over 20%.", "r²SCAN": 35.0, "PBEsol": 34.2, "LDA": 32.8}], "agreement": {"margin": 2.0, "all methods": {"on_each_member's_sign": {"agree": 3, "disagree": 0}, "on_each_pair's_order": {"agree": 3, "disagree": 0}}, "PBEsol against r²SCAN": {"on_each_member's_sign": {"agree": 3, "disagree": 0}, "on_each_pair's_order": {"agree": 3, "disagree": 0}, "mean_difference": -0.667, "mean_absolute_difference_as_percent_of_the_mean_size": 2.0, "mean_absolute_difference_in_changes_between_members_as_percent_of_their_mean_size": 4.3}, "LDA against r²SCAN": {"on_each_member's_sign": {"agree": 3, "disagree": 0}, "on_each_pair's_order": {"agree": 3, "disagree": 0}, "mean_difference": -2.07, "mean_absolute_difference_as_percent_of_the_mean_size": 6.2, "mean_absolute_difference_in_changes_between_members_as_percent_of_their_mean_size": 17.4}}}]}